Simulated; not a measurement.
{"film": "amorphous In–Ga–Zn oxide (In:Ga:Zn = 1:2:1)", "defect": "two H in an oxygen vacancy", "method": "Plane-wave PAW DFT in VASP 6.6.1, with the potentials In_d, Ga_d_GW, Zn, O and H, at 450 eV, in a periodic amorphous cell of about 72 metal atoms, made self-consistent at the one k-point (¼, ¼, ¼). Each run begins with a rough one in PBEsol, which in a charged cell gives a BRMIX warning, as it starts from neutral atoms. Every run is a single point at a structure that r²SCAN relaxed in our DFT code, in a cell that a learned potential had quenched. A defect's structure is a minimum from a search about one site. It needn't be the lowest there, nor its charge the stable one. The cell has one defect for about 100 O, and a uniform background cancels any charge. Its O are matched to the perfect film's by the least movement, which also names any vacant site, and a distance from the defect is from the nearest of that site and its H. r²SCAN and LAK are meta-GGAs, and HSE06 is a screened hybrid. A hyperfine coupling, as ESR or ENDOR sees it, is between the cell's one unpaired electron and a nucleus, with the atoms at rest, scalar relativity and no spin–orbit coupling. It has an isotropic (Fermi contact) part and a dipolar one, and its principal values include both. The core's polarisation is included for O, and left out for the metals. The nuclear g-factors are 5.586 for ¹H, −0.758 for ¹⁷O, 1.231 for ¹¹⁵In, 1.344 for ⁶⁹Ga and 0.350 for ⁶⁷Zn, from PySCF's table. An atom's spin is that within its own sphere, so the atoms' spins add up to less than one, and H's small sphere holds only about 37% of a neutral H atom's. The spread is the share of the atoms over which the spin lies, by the participation ratio of their spins' sizes. The pattern's standard deviation is that in field of all the ESR lines together, resolved splittings included, from the couplings of all the cell's In, Ga and H, taken as those isotopes, over all directions, at a g of 2 and in a much greater field. It isn't one line's width, and where one nucleus gives most of it, ESR may see separate lines. In, Ga and Zn count as bonded to O within 2.65, 2.35 and 2.5 Å, and to H within 2.45, 2.2 and 2.25, and H to O within 1.3.", "film's_making": "The film is modelled by 8 cubic, periodic and stoichiometric cells of 171 atoms, with no surface and no hydrogen of their own. A learned potential cooled each from a melt, at 10 K/ps from 1,900 to 700 K, at no pressure. r²SCAN relaxed the cells to zero pressure, though a cube keeps a shear stress of about 1 GPa, and aged them: it put a vacancy (neutral, and +2) or a proton at each O, or a hydride beside each metal atom, relaxed, undid that and relaxed again, and kept any form that was over 0.04 eV lower with no O–O or metal–metal bond. A wider search can still find lower ones. A sputtered or ALD film isn't made so, and its structure may differ.", "known_errors": "Such a form is almost never the stable one, and many sites have none. Of about 2,100, 99% lay over the mean of the two neighbouring charges in HSE06, and a neutral H atom by 1.7 to 3.2 eV. In eight small radicals in r²SCAN, each element's largest principal values were on average within 3% of those of PySCF with all electrons. In another, whose spin lies in a p orbital of O, r²SCAN's isotropic part there was 50% too large, and HSE06's 4%. At a Zn with spin in its d shell, the core's term that is left out can exceed the isotropic coupling. In six defects' cells in r²SCAN, four k-points moved the largest isotropic coupling by at most 3%, though in three the gap closed, so a larger cell, which wasn't tried, might not hold the electron so. LAK's and HSE06's values are at r²SCAN's structure, and would differ at their own. No second code has repeated a film.", "lab_check": "Against the largest principal values at ten nuclei, of interstitial Zn in ZnSe, H in CaF₂, muonium in MgO and the radicals ZnH, GaO and InO, HSE06's median miss was 5%, with eight within 30%, which passes our bars of 15% and three quarters. r²SCAN's was 5%, and LAK's 6%. But the only Ga and In among them, in GaO and InO, were 46 and 68% too small in HSE06, 30 and 44% in r²SCAN, and 10 and 12% in LAK. We found no measured coupling of a vacancy, or in a film.", "series": "Hyperfine couplings: pairs of H in oxygen vacancies in amorphous In–Ga–Zn oxide (In:Ga:Zn = 1:2:1)", "cell": {"name": "cell 5, site 157", "atoms_with_no_defect": "In18 Ga36 Zn18 O99", "side_Å": 13.03, "film's_density_g/cm³": 5.66}, "charge": "+1", "hydrogen_is": "H₂", "metals_about_the_vacant_site_in_the_perfect_film": "In2GaZn", "atoms_within_4_Å_of_the_defect_or_described_below,_by_their_numbers_in_this_cell,_xyz_in_Å": "the vacant site: 0.08 -0.40 -0.48; H 170: 0.00 0.00 0.00; H 171: 0.07 -0.64 -0.67; Zn 68: -1.30 1.33 -0.05; In 13: 0.80 -2.50 -1.04; In 2: 1.27 -0.18 1.66; Ga 33: -0.24 0.01 -2.90; O 132: -1.44 1.11 -1.95; O 165: -2.57 0.24 0.83; O 103: 0.05 -1.83 -3.12; O 166: 1.41 0.84 -2.51; O 147: 1.33 -2.26 1.17; O 154: 2.83 0.57 0.50; O 168: -1.19 -3.30 -1.15; O 74: 0.88 1.82 2.27; O 149: 2.82 -1.95 -1.19; O 134: -0.30 -0.89 3.00; O 145: -0.69 3.05 0.42; Ga 19: -2.04 -0.46 2.48; In 7: 3.22 0.06 -1.45; O 161: -2.02 -2.49 1.53; Ga 28: -2.71 -2.87 -0.18; Zn 58: 1.17 3.31 1.07; O 87: -3.57 -1.55 -1.14; Ga 52: -1.31 -3.18 -3.17; O 115: -2.00 1.37 3.17", "electrons": "one more than O²⁻, OH⁻, H⁻ and H₂ need", "spin's_spread": {"r²SCAN": 0.073, "LAK": 0.073, "HSE06": 0.068}, "atom_with_the_most_spin_in_its_sphere": {"r²SCAN": "In 13", "LAK": "In 13", "HSE06": "In 13"}, "nuclei,_which_are_any_H_and_the_atoms_with_the_most_spin_or_contact_density": [{"nucleus": "¹H of atom 171", "neighbours_(and_how_many_O_each_metal_has)": "In at 2.03 Å (5 O); nearest O at 2.65 and 2.72 Å; H at 0.930 Å", "spin_in_s,_p_and_d": {"r²SCAN": "0.059 0.007 0.000", "LAK": "0.060 0.007 0.000", "HSE06": "0.061 0.007 0.000"}, "isotropic_coupling_MHz": {"r²SCAN": 238, "LAK": 238, "HSE06": 238}, "principal_values_MHz": {"r²SCAN": [224, 228, 260], "LAK": [224, 228, 262], "HSE06": [224, 228, 260]}}, {"nucleus": "¹H of atom 170", "neighbours_(and_how_many_O_each_metal_has)": "Zn at 1.86 Å (3 O), In at 2.09 Å (5 O); nearest O at 2.67 and 2.71 Å; H at 0.930 Å", "spin_in_s,_p_and_d": {"r²SCAN": "0.055 0.006 0.000", "LAK": "0.057 0.007 0.000", "HSE06": "0.056 0.006 0.000"}, "isotropic_coupling_MHz": {"r²SCAN": 223, "LAK": 227, "HSE06": 223}, "principal_values_MHz": {"r²SCAN": [210, 215, 244], "LAK": [213, 219, 249], "HSE06": [210, 216, 243]}}, {"nucleus": "¹¹⁵In of atom 13", "neighbours": "O at 2.08, 2.09, 2.15, 2.28 and 2.31 Å; H at 2.03 Å; nearest metal In at 3.05 Å", "from_the_defect_Å": 2.03, "in_the_perfect_film": "O at 2.12, 2.12, 2.16, 2.16, 2.23 and 2.23 Å; nearest metal In at 3.03 Å", "moved_from_there_Å": 0.19, "spin_in_s,_p_and_d": {"r²SCAN": "0.045 0.038 0.015", "LAK": "0.046 0.042 0.014", "HSE06": "0.051 0.040 0.016"}, "isotropic_coupling_MHz": {"r²SCAN": 1402, "LAK": 1310, "HSE06": 1416}, "principal_values_MHz": {"r²SCAN": [1350, 1358, 1499], "LAK": [1254, 1262, 1413], "HSE06": [1359, 1366, 1522]}}, {"nucleus": "⁶⁷Zn of atom 68", "neighbours": "O at 1.89, 1.89 and 1.91 Å; H at 1.86 Å; nearest metal Zn at 3.04 Å", "from_the_defect_Å": 1.86, "in_the_perfect_film": "O at 1.92, 1.93, 1.96 and 1.99 Å; nearest metal Ga at 2.90 Å", "moved_from_there_Å": 0.28, "spin_in_s,_p_and_d": {"r²SCAN": "0.014 0.030 0.013", "LAK": "0.012 0.030 0.014", "HSE06": "0.014 0.030 0.012"}, "isotropic_coupling_MHz": {"r²SCAN": 60.3, "LAK": 53.2, "HSE06": 59.5}, "principal_values_MHz": {"r²SCAN": [52.7, 54.5, 73.6], "LAK": [45.2, 47.1, 67.3], "HSE06": [52.1, 53.8, 72.5]}}, {"nucleus": "¹⁷O of atom 103", "neighbours_(and_how_many_O_each_metal_has)": "Ga at 1.88 Å (4 O), Ga at 1.92 Å (5 O), Zn at 2.21 Å (5 O), In at 2.31 Å (5 O)", "from_the_defect_Å": 2.72, "in_the_perfect_film": "Ga at 1.90 Å (5 O), Ga at 1.92 Å (5 O), Zn at 2.17 Å (4 O), In at 2.23 Å (6 O)", "moved_from_there_Å": 0.19, "spin_in_s,_p_and_d": {"r²SCAN": "0.007 0.044 0.000", "LAK": "0.007 0.047 0.000", "HSE06": "0.007 0.043 0.000"}, "isotropic_coupling_MHz": {"r²SCAN": -65.2, "LAK": -63.8, "HSE06": -62.2}, "principal_values_MHz": {"r²SCAN": [-55.7, -56.3, -83.8], "LAK": [-54.8, -55.2, -81.4], "HSE06": [-52.5, -53.3, -80.8]}}, {"nucleus": "¹¹⁵In of atom 2", "neighbours": "O at 2.08, 2.13, 2.14, 2.18 and 2.20 Å; H at 2.09 Å; nearest metal Ga at 2.91 Å", "from_the_defect_Å": 2.09, "in_the_perfect_film": "O at 2.09, 2.14, 2.14, 2.18, 2.23 and 2.36 Å; nearest metal Ga at 3.01 Å", "moved_from_there_Å": 0.22, "spin_in_s,_p_and_d": {"r²SCAN": "0.014 0.024 0.011", "LAK": "0.013 0.025 0.011", "HSE06": "0.016 0.025 0.011"}, "isotropic_coupling_MHz": {"r²SCAN": 424, "LAK": 378, "HSE06": 421}, "principal_values_MHz": {"r²SCAN": [392, 395, 486], "LAK": [344, 346, 442], "HSE06": [388, 389, 487]}}, {"nucleus": "¹⁷O of atom 149", "neighbours_(and_how_many_O_each_metal_has)": "In at 2.07 Å (5 O), In at 2.09 Å (5 O), In at 2.24 Å (5 O)", "from_the_defect_Å": 3.09, "in_the_perfect_film": "In at 2.07 Å (5 O), In at 2.12 Å (6 O), In at 2.20 Å (5 O)", "moved_from_there_Å": 0.06, "spin_in_s,_p_and_d": {"r²SCAN": "0.002 0.041 0.000", "LAK": "0.002 0.041 0.000", "HSE06": "0.002 0.040 0.000"}, "isotropic_coupling_MHz": {"r²SCAN": -21.3, "LAK": -21.8, "HSE06": -19.3}, "principal_values_MHz": {"r²SCAN": [-13.1, -13.4, -37.4], "LAK": [-14.3, -14.5, -36.4], "HSE06": [-11.3, -11.6, -35.1]}}, {"nucleus": "⁶⁹Ga of atom 33", "neighbours": "O at 1.80, 1.88, 1.88 and 1.89 Å; nearest metal Ga at 2.90 Å", "from_the_defect_Å": 2.35, "in_the_perfect_film": "O at 1.87, 1.88, 1.90, 1.92 and 2.18 Å; nearest metal Ga at 2.88 Å", "moved_from_there_Å": 0.32, "spin_in_s,_p_and_d": {"r²SCAN": "0.004 0.004 0.003", "LAK": "0.002 0.002 0.004", "HSE06": "0.003 0.004 0.004"}, "isotropic_coupling_MHz": {"r²SCAN": 76.1, "LAK": 54.6, "HSE06": 58.2}, "principal_values_MHz": {"r²SCAN": [70.5, 71.3, 86.4], "LAK": [48.8, 49.8, 65.1], "HSE06": [52.5, 53.4, 68.6]}}], "ESR_pattern's_standard_deviation_mT": {"whole": {"r²SCAN": 150.8, "LAK": 140.4, "HSE06": 152.0}, "without_the_nucleus_that_adds_most": {"r²SCAN": 44.6, "LAK": 39.8, "HSE06": 44.2}}, "run_times": ["r²SCAN single point with spin, and hyperfine couplings, in VASP (172 atoms): 3,367 s on 16 vCPUs (Intel Xeon).", "LAK single point with spin, and hyperfine couplings, in VASP (172 atoms): 2,280 s on 16 vCPUs (AMD EPYC).", "HSE06 single point with spin, and hyperfine couplings, in VASP (172 atoms): 3,659 s on 32 vCPUs (AMD EPYC)."]}